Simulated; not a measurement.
{"formula": "HfZrFeRh", "space_group": "F-43m", "property": "orbital make-up of the electronic states", "method": {"name": "r²SCAN, with Löwdin's projections of the states", "program": "our DFT code", "known_error": "In our tests on 61 crystals, our DFT code and VASP agreed within 0.05 eV on a centre and 1 point on a share nine times in ten, but another choice of orbitals often changes a share by 10 to 60% of itself, and typically moves a centre by 0.1 eV, or by 0.3 for an early metal's d and 0.7 for a metal's p."}, "notes": ["Our DFT code projects the states on free atoms' orbitals, made orthogonal by Löwdin's method, and our own script averages over energy, so counts and shares are approximate.", "A shell's centre is the mean energy of the middle 80% of its filled states, over all its element's atoms, and its marks are the means around their 10% and 90% points. Its count includes its share of the bonds, so a formally empty shell has one too.", "Energies are from the Fermi level, and states are counted down to −12 eV, or −17 for Hf 5d and Zr 4d. A shell may have gaps between its marks, so its centre is a mean and needn't be a level. Weight in a distant band can pull a mark far out, and the centre too.", "Densities of states are of both spins, and are converged to about 5%, except beside narrow peaks and in dips. Those at the Fermi level are averaged over about 0.1 eV, so beside a steep edge they take in its tail.", "The rest of the states lies in shells that aren't named, such as most elements' outer s, or in no orbital, as between the atoms. Most metals' empty p shells aren't projected on, so their neighbours' counts and shares take in part of that weight.", "These states are calculated without spin–orbit coupling, which would split Hf 5d.", "The remaining notes are on the crystal's structure and ground state.", "r²SCAN puts the magnetic metals Cr, Fe and Co too low in energy beside many of their compounds, so one that has been made can seem unstable, most of all where that element is among its competing phases.", "r²SCAN can give a metal moments that are too large, or that the real one lacks, and can choose the wrong order."], "caution": "The crystal's structure or ground state is in some doubt; see the notes after the results.", "structure": {"cell": {"a": 6.464}, "sites": [["Hf", "4a", 0, 0, 0], ["Zr", "4b", 0.5, 0.5, 0.5], ["Fe", "4c", 0.25, 0.25, 0.25], ["Rh", "4d", 0.75, 0.75, 0.75]], "relaxed_in": "r²SCAN", "starting_structure": "a calculated one from the Alexandria database"}, "values": {"filled_shells": {"Hf 5d": {"electrons_per_atom": 3.0, "centre_eV": -2.6, "lower_mark_eV": -4.4, "upper_mark_eV": -0.7}, "Zr 4d": {"electrons_per_atom": 3.0, "centre_eV": -2.6, "lower_mark_eV": -4.6, "upper_mark_eV": -0.7}, "Fe 3d": {"electrons_per_atom": 6.9, "centre_eV": -1.7, "lower_mark_eV": -3.3, "upper_mark_eV": -0.7}, "Rh 4d": {"electrons_per_atom": 8.2, "centre_eV": -3.44, "lower_mark_eV": -4.5, "upper_mark_eV": -1.8}}, "states_at_the_fermi_level_per_eV_per_atom": 0.44, "mean_states_per_eV_per_atom_in_ranges_from_the_fermi_level": {"−1.5 to 0 eV": 0.95, "−0.3 to 0 eV": 0.43, "0 to 0.3 eV": 0.47, "0 to 1.5 eV": 0.9}, "shares_at_the_fermi_level_percent": {"Zr 4d": 28, "Hf 5d": 22, "Fe 3d": 17, "Rh 4d": 13, "the rest": 21}, "states_at_the_fermi_level_per_eV_per_atom_of_its_element": {"Hf 5d": 0.38, "Zr 4d": 0.48, "Fe 3d": 0.3, "Rh 4d": 0.23}}, "ground_state": {"method": "r²SCAN", "program": "our DFT code", "energy_above_hull_meV_per_atom": 79, "magnetic_order": "ferromagnetic", "kind_of_order_is_decided_in_this_method": false}, "notes_on_the_results": {"notes": ["Within 1.5 eV of the Fermi level the density of states, per eV and atom and averaged over about 0.1 eV, is highest (1.41) at −0.85 eV. It stays above half of that from −2.28 to −0.43 eV, which reaches beyond those 1.5 eV. Within 1.5 eV of the Fermi level it is lowest (0.43) at −0.25 eV.", "The remaining notes are on the crystal's structure and ground state.", "The magnetic order is undecided, since the lowest states are too close to rank with confidence."]}, "run_times": {"this_property": ["Our DFT code, r²SCAN single point with density of states (4 atoms, 10×10×10 k-mesh, 18×18×18 k-mesh for the density of states, spin-polarised): 70 s on 4 vCPUs (AMD EPYC)."]}}